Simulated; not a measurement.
{"formula": "Ti3V3Sn2", "space_group": "Pmm2", "property": "magnetic ground state among collinear orders", "method": {"name": "r²SCAN", "program": "dft", "known_error": "On metals of V to Ni other than oxides and halides in our tests, it told rightly whether a magnet has a net moment or is an antiferromagnet in 82 of 96, made strong magnets' net moments 14% too large on average, and gave moments to 13 of 22 that have no magnetic order. Its competing phases and elements may have used any of our builds. Put on one zero, their energies agreed within 0.13 meV per atom in nine of ten, but about one magnetic run in fifty ended in another state."}, "notes": ["The moments are spins alone, and a site's is that within a sphere whose radius is about 0.4 of its atom's shortest bond.", "A label such as Ti1 counts that element's sites, in the structure's order.", "The values with spin–orbit coupling rest on a further run, with no atom moved and the spins started along c. All the others leave it out.", "Plain r²SCAN's moments in the antiferromagnetic metals that we tested were about right where the measured ones are large, but 1 to 2 μB too high where those are about 2 μB or less. Plain r²SCAN also gives moments, small or large, to many metals that have no magnetic order.", "r²SCAN's large moments on V made several metals' volumes over 5% too large in our tests."], "caution": "Some of these results are doubtful; see the notes after them.", "values": {"magnetic_order": "antiferromagnetic", "kind_of_order_is_decided_in_this_method": true, "net_moment_μB_per_formula_unit": 0.0, "site_moments_μB": {"Ti1": [0.16, -0.16], "Ti2": [0.3, -0.3], "V1": [1.55, -1.55], "V2": [1.77, -1.77]}, "with_spin_orbit": {"sizes_of_spin_moments_μB": {"Ti": {"from": 0.16, "to": 0.3}, "V": {"from": 1.55, "to": 1.77}}}, "without_it_on_the_same_k_points": {"sizes_of_spin_moments_μB": {"Ti": {"from": 0.16, "to": 0.3}, "V": {"from": 1.55, "to": 1.77}}}, "list_of_orders": [{"order": "spins opposed in all of the V2–V2 pairs at 2.51 Å, all of the Ti2–Ti2 pairs at 2.55 Å and none at 2.57 Å (0.2 μB on only 2/3 of the Ti)", "energy_meV_per_magnetic_atom": -96}, {"order": "spins opposed in all of the V2–V2 pairs at 2.51 Å, all of the Ti1–V1 pairs at 2.55 Å, none of the Ti1–Ti1 pairs at 5.10 Å and half at 5.12 Å (0.3 μB on only 1/3 of the Ti)", "energy_meV_per_magnetic_atom": -69}, {"order": "spins opposed in all of the V2–V2 pairs at 2.51 Å, half of the Ti1–V1 pairs at 2.55 Å, all of the Ti1–Ti1 pairs at 5.10 Å and half at 5.12 Å (0.7 μB on only 1/3 of the Ti)", "energy_meV_per_magnetic_atom": -61}, {"order": "parallel spins (1.0 to 1.5 μB on V)", "energy_meV_per_magnetic_atom": 0}]}, "structure": {"cell": {"a": 5.14, "b": 5.111, "c": 5.159}, "sites": [["Ti", "1a", 0, 0, 0], ["Ti", "2h", 0.5, 0.2485, 0.2523], ["V", "1a", 0, 0, 0.5035], ["V", "2f", 0.2475, 0.5, 0.758], ["Sn", "1b", 0, 0.5, 0.2602], ["Sn", "1c", 0.5, 0, 0.7507]], "relaxed_in": "r²SCAN", "starting_structure": "a calculated one from the Open Quantum Materials Database"}, "ground_state": {"method": "r²SCAN", "program": "dft", "energy_above_hull_meV_per_atom": 91}, "notes_on_the_results": {"notes": ["By their coarse meshes of k-points, the list's energies can be several meV off.", "Spins are opposed in all of the V2–V2 pairs at 2.54 Å and in all at 2.60 Å.", "This is the lowest state found from 19 collinear starts. The list's distances and energies, per V, are from rougher runs with fewer k-points, on the structure relaxed from parallel spins. The order that ends lowest has all of V2–V2 at 2.51 Å, all of Ti2–Ti2 at 2.55 Å, half of Ti1–V1 at 2.55 Å, none of Ti2–Ti2 at 2.57 Å, all of Ti1–Ti1 at 5.10 Å and half at 5.12 Å opposed. With the two compared states relaxed and with the full k-points, this state lies 114 meV per V below parallel spins. The list leaves out further states, from −51 up.", "In its magnetic order, a distortion strains the crystal by up to 1.7% and shifts atoms by up to 0.05 Å, which is averaged out in the structure that is given."]}}